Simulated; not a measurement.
{"material": "amorphous La₅₅Al₄₀Ta₅ oxide", "family": "amorphous high-κ oxides", "design": {"base": "La", "second": "Ta", "second_percent": 5, "third": "Al", "third_percent": 40, "fourth": null, "fourth_percent": 0, "nitrogen": 0}, "nominal_atomic_percent": {"Al": 15.69, "La": 21.57, "O": 60.78, "Ta": 1.96}, "method": "One cell of this glass, which learned potentials quenched from the melt and DFT then relaxed. One cell's values scatter about the glass's. Springs kept the hot anions from pairing. So fast a quench leaves more disorder than a real glass has, and the composition may really crystallise or unmix. VASP then calculated the cells in r²SCAN+rVV10 at one k-point, without spin. A learned potential proposes how the ions follow a strain or a field, and directions in which it slides are pinned. That can leave one cell's modulus a fifth too high. The moduli are Voigt's averages, an upper bound. Neighbours are counted within 1.32 times the cation's usual distance to its three nearest anions, and their means are over the cations. The mean bond length averages each kind of bond's median. The formation energy is from the elements' crystals and molecules, with no correction. The electrons' responses are plain r²SCAN's. The spectrum is of independent electrons on a finer mesh, with the empty bands raised by HSE06's shift. Tauc's line is fitted where α is 30,000 to 200,000 per cm, and no gap is given where it ends well below the cells' lowest transitions. The index is at 633 nm, from ε∞ in a finite field, with that spectrum's dispersion.", "check_against_measurements": {"summary": "Against measurements on dense films and bulk glasses of oxides and oxynitrides, this method's mean error, and its root-mean-square error in a change, were: density 1% low and 5% (45 cases); Young's modulus 18% low and 21% (29 cases); index 1% high and 3% (34 cases); dielectric constant κ 3% low and 37% (76 cases); Tauc gap 13% low and 23% (31 cases, and 1 with no value). Over amorphous materials of all sorts, they were 1% high and 2% for 50 bond lengths, and 1% high and 13% for 53 coordination numbers. No formation energy or thermal conductivity was compared.", "properties": {"density": {"bar": "met", "least_change_taken_as_resolved": "12%"}, "Young's modulus": {"bar": "missed, with an error in a change of 21% (23% among films), against a bar of 11% and 64% for predicting no change", "least_change_taken_as_resolved": "26%"}, "refractive index": {"bar": "missed, with an error in a change of 4.1% among films, against a bar of 3.5% and 19% for predicting no change", "least_change_taken_as_resolved": "7%"}, "dielectric constant κ": {"bar": "missed, with an error in a change of 37% (45% among films), against a bar of 15% and 90% for predicting no change", "least_change_taken_as_resolved": "57%"}, "Tauc gap": {"bar": "missed, with an error in a change of 23%, against a bar of 9% and 39% for predicting no change", "least_change_taken_as_resolved": "26%"}, "mean bond length": {"bar": "missed, with an error in a change of 2.7% among films, against a bar of 2% and 22% for predicting no change", "least_change_taken_as_resolved": "4%"}, "mean coordination number": {"bar": "missed, with an error in a change of 13% (15% among films), against a bar of 10% and 69% for predicting no change", "least_change_taken_as_resolved": "17%"}}}, "known_limit": "In the comparison with measurements, five of nine films with much La or Zr had a calculated κ of 1.6 to 1.8 times the measured one, though two of LaLuO₃ had a third too little. So a rise in κ that comes from adding either may not be real.", "atoms_in_the_cell": {"Al": 16, "La": 22, "O": 62, "Ta": 2}, "density_g_per_cm3": 5.427, "youngs_modulus_gpa": 76.194, "mean_coordination": 5.775, "mean_bond_length_angstrom": 2.28, "formation_energy_ev_per_atom": -3.503, "static_dielectric_constant": 20.63, "refractive_index": 1.943, "tauc_gap_ev": 5.288, "bulk_modulus_gpa": 78.628, "shear_modulus_gpa": 28.463, "electronic_dielectric_constant": 3.672, "hse06_gap_between_levels_at_gamma_ev": 5.034, "failures": [], "structure_from_the_learned_potential": {"cubic_cell_side_angstrom": 11.427, "positions_angstrom": {"Al": [[3.884, 9.412, 8.783], [7.507, 8.097, 5.891], [1.078, 10.809, 8.277], [6.176, 2.468, 4.381], [6.632, 2.664, 8.205], [9.033, 6.358, 3.993], [3.963, 4.07, 8.43], [4.844, 9.283, 5.672], [2.021, 3.909, 10.495], [6.36, 3.684, 10.825], [0.74, 4.984, 1.624], [9.854, 6.82, 0.982], [9.177, 1.092, 4.22], [5.507, 6.627, 8.246], [7.177, 6.309, 11.262], [0.407, 2.218, 3.623]], "La": [[2.98, 11.112, 2.688], [3.992, 0.821, 6.323], [6.825, 9.464, 10.807], [8.986, 0.961, 10.009], [10.692, 6.15, 6.548], [2.743, 4.051, 5.404], [9.757, 4.648, 9.923], [3.997, 6.648, 11.34], [4.291, 3.426, 2.006], [9.067, 3.631, 1.904], [0.832, 2.468, 7.913], [6.741, 0.537, 1.858], [0.74, 1.155, 0.181], [10.142, 10.331, 2.113], [5.977, 8.57, 2.763], [4.447, 1.002, 10.601], [5.861, 5.422, 5.177], [11.118, 9.351, 5.477], [10.313, 8.92, 9.735], [1.833, 6.949, 8.421], [2.434, 7.37, 4.125], [8.01, 10.937, 6.907]], "O": [[1.18, 6.539, 2.272], [5.0, 3.065, 5.532], [10.744, 5.34, 0.593], [4.199, 7.661, 8.901], [9.065, 4.847, 5.035], [10.096, 3.999, 7.482], [2.141, 9.538, 8.859], [4.58, 5.353, 7.378], [3.286, 8.138, 1.868], [2.489, 2.272, 10.091], [5.105, 4.744, 0.253], [0.13, 3.713, 2.696], [1.932, 2.167, 4.485], [1.777, 7.53, 10.995], [6.151, 7.416, 0.748], [3.841, 5.247, 3.759], [6.596, 9.564, 5.424], [10.889, 6.788, 8.828], [9.022, 8.608, 6.514], [9.195, 1.576, 7.313], [8.394, 10.068, 9.112], [1.505, 10.218, 0.767], [2.141, 4.364, 0.748], [9.945, 2.589, 11.425], [0.294, 0.608, 9.329], [6.356, 6.246, 9.712], [5.075, 10.373, 1.725], [8.918, 1.243, 2.523], [6.621, 3.824, 3.361], [10.357, 2.306, 4.784], [5.282, 3.261, 9.267], [0.342, 0.801, 2.583], [7.729, 1.779, 5.014], [1.856, 0.402, 7.097], [6.985, 0.221, 10.977], [11.108, 9.901, 7.74], [7.305, 3.723, 6.918], [3.005, 5.039, 9.563], [7.69, 2.986, 9.597], [10.422, 7.255, 4.499], [1.221, 4.96, 6.856], [7.81, 9.742, 1.8], [7.503, 7.125, 4.411], [3.869, 10.372, 4.706], [1.084, 9.166, 3.205], [4.714, 10.159, 10.095], [6.194, 1.059, 7.682], [8.945, 6.132, 2.297], [0.447, 3.879, 9.753], [10.833, 8.267, 0.962], [9.489, 10.912, 4.718], [4.644, 7.716, 4.894], [1.278, 7.697, 6.226], [5.886, 2.364, 0.518], [8.741, 7.162, 11.044], [3.119, 2.888, 7.458], [7.744, 4.666, 0.131], [4.527, 9.931, 7.257], [5.171, 1.4, 3.426], [6.556, 7.131, 6.973], [3.168, 1.38, 1.132], [10.189, 10.934, 11.39]], "Ta": [[8.975, 3.161, 6.23], [1.438, 8.388, 1.243]]}}, "structure_relaxed_by_dft": {"cubic_cell_side_angstrom": 11.4, "positions_angstrom": {"Al": [[3.879, 9.39, 8.765], [7.493, 8.075, 5.871], [1.075, 10.778, 8.248], [6.169, 2.46, 4.4], [6.611, 2.667, 8.176], [9.002, 6.336, 3.968], [3.954, 4.05, 8.394], [4.833, 9.245, 5.671], [2.029, 3.902, 10.474], [6.348, 3.682, 10.8], [0.753, 4.985, 1.627], [9.833, 6.801, 0.972], [9.173, 1.1, 4.207], [5.506, 6.6, 8.234], [7.161, 6.287, 11.242], [0.426, 2.196, 3.613]], "La": [[2.932, 11.118, 2.701], [3.981, 0.819, 6.262], [6.8, 9.459, 10.792], [8.963, 0.972, 9.984], [10.664, 6.154, 6.519], [2.713, 4.004, 5.365], [9.739, 4.658, 9.893], [3.984, 6.629, 11.314], [4.287, 3.422, 2.029], [9.044, 3.622, 1.9], [0.816, 2.456, 7.898], [6.703, 0.537, 1.888], [0.734, 1.169, 0.176], [10.104, 10.3, 2.111], [5.926, 8.567, 2.758], [4.452, 1.008, 10.591], [5.841, 5.416, 5.165], [11.093, 9.347, 5.462], [10.278, 8.897, 9.708], [1.835, 6.928, 8.404], [2.434, 7.365, 4.126], [7.992, 10.908, 6.89]], "O": [[1.167, 6.541, 2.279], [4.987, 3.084, 5.529], [10.733, 5.327, 0.597], [4.213, 7.646, 8.901], [9.038, 4.805, 4.98], [10.075, 4.011, 7.463], [2.137, 9.507, 8.833], [4.571, 5.342, 7.358], [3.285, 8.11, 1.859], [2.494, 2.265, 10.063], [5.096, 4.732, 0.269], [0.175, 3.709, 2.711], [1.991, 2.076, 4.413], [1.762, 7.507, 10.966], [6.138, 7.402, 0.745], [3.804, 5.231, 3.758], [6.577, 9.541, 5.403], [10.87, 6.766, 8.795], [9.007, 8.584, 6.504], [9.182, 1.574, 7.305], [8.356, 10.053, 9.088], [1.506, 10.208, 0.742], [2.156, 4.377, 0.747], [9.933, 2.581, 0.008], [0.292, 0.597, 9.305], [6.344, 6.176, 9.692], [5.036, 10.371, 1.703], [8.888, 1.252, 2.515], [6.596, 3.791, 3.34], [10.373, 2.287, 4.782], [5.264, 3.247, 9.25], [0.319, 0.787, 2.572], [7.735, 1.791, 5.007], [1.838, 0.391, 7.051], [6.976, 0.239, 10.967], [11.074, 9.872, 7.723], [7.286, 3.73, 6.899], [3.005, 5.022, 9.529], [7.668, 2.996, 9.571], [10.38, 7.251, 4.474], [1.233, 4.962, 6.805], [7.776, 9.722, 1.821], [7.479, 7.101, 4.397], [3.835, 10.288, 4.681], [1.063, 9.167, 3.192], [4.701, 10.16, 10.068], [6.167, 1.066, 7.635], [8.907, 6.118, 2.274], [0.451, 3.859, 9.741], [10.802, 8.251, 0.957], [9.455, 10.887, 4.704], [4.645, 7.667, 4.91], [1.278, 7.686, 6.207], [5.893, 2.368, 0.539], [8.729, 7.13, 10.996], [3.106, 2.866, 7.427], [7.73, 4.648, 0.145], [4.521, 9.917, 7.241], [5.147, 1.344, 3.515], [6.558, 7.119, 6.973], [3.162, 1.423, 1.154], [10.147, 10.901, 11.363]], "Ta": [[8.957, 3.161, 6.208], [1.433, 8.377, 1.238]]}}, "run_times": ["melt and quench on the learned potential PET-MAD-S 1.6, 6 runs (102 atoms): 4,656 to 5,280 s each on 4 vCPUs (AMD EPYC, Intel Xeon).", "r²SCAN+rVV10 relaxation in VASP, 6 runs (102 atoms): 448 to 593 s each on 16 vCPUs (AMD EPYC, Intel Xeon).", "r²SCAN response to a field in VASP, 4 runs (102 atoms): 1,648 to 3,226 s each on 16 vCPUs (AMD EPYC, Intel Xeon).", "r²SCAN+rVV10 force constants in VASP, 4 runs (102 atoms): 711 to 1,425 s each on 16 vCPUs (AMD EPYC, Intel Xeon).", "r²SCAN+rVV10 elastic constants in VASP, 5 runs (102 atoms): 1,350 to 2,717 s each on 16 vCPUs (AMD EPYC, Intel Xeon).", "HSE06 levels in VASP, 4 runs (102 atoms): 279 to 649 s each on 16 vCPUs (AMD EPYC, Intel Xeon).", "r²SCAN optical spectrum in VASP, 4 runs (102 atoms): 865 to 1,693 s each on 16 vCPUs (AMD EPYC, Intel Xeon).", "r²SCAN+rVV10 elastic constants in VASP, with no result: 1,499 s on 16 vCPUs (Intel Xeon)."]}